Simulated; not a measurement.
{"formula": "Ni7AsP2", "space_group": "I4/mmm", "property": "plasma frequency and Fermi velocity", "method": {"name": "r²SCAN", "program": "The DFT code and BoltzTraP2 26.3.1", "known_error": "In our tests on 28 metals, its plasma frequencies missed the measured ones by 13% in the median and were mostly too high, most of all in the magnets Fe and FeSn, at 1.7 and 2.6 times the measured."}, "notes": ["BoltzTraP2 interpolated the bands from 3159 irreducible k-points. The sums over the Fermi surface are at 300 K, without spin–orbit coupling. The plasma frequency is Drude's, unscreened. All electrons are taken to have one mean free path λ, which isn't calculated. Correlations that make electrons heavier are left out."], "structure": {"cell": {"a": 3.641, "c": 17.324}, "sites": [["Ni", "2a", 0, 0, 0], ["Ni", "4d", 0, 0.5, 0.25], ["Ni", "8g", 0, 0.5, 0.1008], ["As", "2b", 0, 0, 0.5], ["P", "4e", 0, 0, 0.1727]], "relaxed_in": "r²SCAN", "starting_structure": "a calculated one from the Alexandria database"}, "values": {"plasma_frequency_eV": 3.99, "rms_fermi_velocity_1e5_m_per_s": 3.12, "resistivity_times_mean_free_path_1e-16_ohm_m2": 10.6, "lowest_plasma_frequency_eV": 2.1, "highest_plasma_frequency_eV": 4.66, "resistivity_times_mean_free_path_along_best_axis_1e-16_ohm_m2": 7.74, "resistivity_times_mean_free_path_along_worst_axis_1e-16_ohm_m2": 40.4}, "ground_state": {"method": "r²SCAN", "program": "dft", "energy_above_hull_meV_per_atom": 34, "magnetic_order": "none"}, "notes_on_the_results": {"notes": ["The plasma frequency is 4.66 eV in the ab plane and 2.10 along c, with a root mean square of 3.99. On their own k-mesh, these sums have 0.72 states per eV and atom at the Fermi level.", "The resistivity times λ is 7.74 × 10⁻¹⁶ Ω m² in the ab plane and 40.4 along c, with a harmonic mean of 10.6."]}, "run_times": {"this_property": ["r²SCAN single point with band energies (10 atoms, 512 k-points, bands at 72 k-points): 18 s on 4 vCPUs (AMD EPYC).", "r²SCAN single point with band energies, 11 runs (10 atoms, 512 k-points): from 11 s (bands at 180 k-points) to 27 s (bands at 1,053 k-points) on 16 vCPUs (AMD EPYC), summing to 3.3 min.", "BoltzTraP2, band interpolation and Boltzmann transport, 5 runs (10 atoms, 7 bands): from 4 s (72 irreducible k-points) to 81 s (3,159 irreducible k-points) on 4 vCPUs (AMD EPYC), summing to 1.8 min.", "Together these used 61 vCPU-minutes."]}}